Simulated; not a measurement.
{"title": "Next cycle's ligand exchange, on α-cristobalite SiO₂(101) with 4.9 single silanols per nm²: first SiCl₄ binds at O–H and loses Cl as HCl; then H₂O replaces the grafted group's Cl with OH, releasing HCl (three times); and in this step LaCp₃ binds at the grafted group's O–H and loses Cp as CpH", "sort": "next cycle's ligand exchange", "process": "Steps of this sort occur in a precursor's half-cycle of atomic layer deposition. These molecules and this surface are one of many combinations that were calculated for comparison, and need not be a working process.", "equation": "Si–O–H* + LaCp₃ → Si–O–La(C₅H₅)₂* + CpH", "notation": "A star marks what is bound to the surface. The atoms before a grafted atom count the surface's hydrogens that its ligands have taken, and it may be bonded to more. Cp is cyclopentadienyl.", "surface": "α-cristobalite SiO₂(101) with 4.9 single silanols per nm², carrying the product of O–H* + SiCl₄ → O–SiCl₃* + HCl, and then of O–SiCl₃* + H₂O → O–SiCl₂(OH)* + HCl, and then of O–SiCl₂(OH)* + H₂O → O–SiCl(OH)₂* + HCl, and then of O–SiCl(OH)₂* + H₂O → O–Si(OH)₃* + HCl. Its Si atom is bonded to one O of the face's own", "molecules": ["SiCl₄, silicon tetrachloride", "H₂O, water", "LaCp₃, tris(cyclopentadienyl)lanthanum", "CpH, cyclopentadiene"], "series": [{"series": "on α-cristobalite SiO₂(101) with 4.9 single silanols per nm², at a grafted M–OH: LaCp₃ binds at O–H and loses Cp as CpH", "what_changes": "the hydroxide or amide that is grafted beneath", "here": "Si(OH)₃"}], "method": {"slab": "The slab was cut from the bulk crystal, with two sheets of tetrahedra. Its lowest layers are held at the bulk's places, and their cut bonds are capped with H. Its top was annealed with the learned potential PET-MAD-S 1.6, and r²SCAN+rVV10 then chose among several forms. The cell has r²SCAN+rVV10's own lattice constants. For this record DFT relaxed all but the 40 held atoms of the slab's 118 (Si₃₃H₁₈O₆₇), in a periodic cell of 12.86 by 12.86 Å at 99° (1.63 nm²) that is 27.5 Å high. Any DFT that went into making the slab beforehand, as for its lattice constants, was done in our DFT code, another plane-wave PAW code.", "dft": "Plane-wave PAW DFT in VASP 6.6.1, with a cutoff of 500 eV, the Γ point alone, Gaussian smearing of 0.01 eV and a dipole correction. Each gas is one molecule in a box, at the same cutoff. The PAW datasets are VASP's C_GW_new, H_GW, La_GW, O_GW_new and Si, whose projectors are applied in real space on slabs. Structures were converged on r²SCAN+rVV10's own forces, to 0.03 eV/Å unless a doubt says otherwise, by our optimiser, in which a learned potential only chooses the next point. Each energy is then a single point from a fresh start, with its total moment held at a whole number. Where a closed shell on a slab had orbitals that polarise easily, or a narrow gap, a start with opposed moments was tried too, and a triplet if that won, if the gap was narrow or, in r²SCAN+rVV10, if one atom had filled and empty levels close together. A molecule with a small gap was tried at other total moments. Other methods began from r²SCAN+rVV10's moments, and on a slab kept an open shell's total. The lowest state is given, and that search can miss a lower one. The values in HSE06-D3(BJ), rev-vdW-DF2 and RPBE are such single points on r²SCAN+rVV10's structures, and not those methods' own minima or saddles. RPBE has no dispersion term, so can put a state that dispersion binds, as it does a large adsorbed molecule, far too high. The values on a finer k-mesh are single points on the same structures. Short launches in RPBE start each run, seed its spins, and print the charges of r²SCAN+rVV10's orbitals, which they then hold still. Their energies and forces, of which VASP can warn, aren't used.", "search": "Paths were searched with the potential PET-MAD (PET-MAD-S 1.6, learned from r²SCAN without spin), with D3(BJ) added. From 8 choices of reacting atoms it relaxed 224 poses with the bonds half made, tried to climb from 32 of them to saddles, and drove the bonds from 20 other starts, and found 45 paths, repeats included. The choices were of these sorts: at an OH bonded to one Si, with that group's own hydrogen; at an OH bonded to one Si, with the proton of a neighbour, an OH bonded to one Si. A second learned potential made 178 further searches for saddles and relaxed 200 poses of the adsorbed gas. The path that is given began as the second potential's proposal. 8 of the lowest paths were then tried in DFT. The record gives one that runs downhill from the gas if there is one, and otherwise the lowest, preferring those without side reactions. Each saddle has a negative curvature in DFT, and was followed down on both sides. A lower path, or another reaction altogether, may exist. Any barrier between the gas and the path's start wasn't searched for in DFT.", "clusters": "A value “on a cluster” is the slab's in HSE06-D3(BJ), plus the named method's less HSE06-D3(BJ)'s on C15H19LaOSi, which is cut from each structure around the reacting atoms, with H on its 3 cut bonds. A gas is its own cluster. Those runs are PySCF's, all-electron and scalar-relativistic (X2C), with density fitting and no counterpoise correction. The functionals are in x2c-TZVPPall with added diffuse functions, and the VV10 and rVV10 terms are evaluated on densities that were converged without them. Whatever the cluster leaves out, such as most of a molecule's binding by dispersion, stays the hybrid's. As a test of the cut, the change from r²SCAN+rVV10 to HSE06-D3(BJ) in the barrier differs by 0.03 eV between cluster and slab, or 5% of that value. In six other cases, ωB97M-V's values on a cluster lay a mean 0.07 eV (6%) from its values on the whole slab in our DFT code, mostly binding more, and 0.19 eV (25%) for one adsorption.", "zero_point_terms": "They are harmonic, from the vibrations of 14 atoms at and around the reacting bonds, with all the others held. Each is for r²SCAN+rVV10's own states, and needn't suit a method whose value is between others. None is given for a value whose free molecule isn't wholly among those atoms. DFT's are from central differences of 0.03 Å, which soften the turning of an X–H, so that a free H₂'s or HF's reads up to about 200i cm⁻¹. "}, "known_errors": ["This sort of step missed our check against measurements. Against 4 measured apparent activation energies, of silanes with silica's OH and of water with Al–CH₃, with zero-point terms added, r²SCAN+rVV10 was off by 0.27 eV on average (31% of their mean size), and too low in 2. On the same structures the error was 0.26 eV (30%) in HSE06-D3(BJ), 0.28 eV (33%) in rev-vdW-DF2, 0.48 eV (56%) in RPBE. Of 5 differences over 0.3 eV between those cases, r²SCAN+rVV10 had the right sign in 3, and was off by 0.45 eV (55%) on average. One reference was measured in supercritical CO₂, and one is our slope through two measured rates. No barrier of a metal precursor, or on a nitride, was checked. As a rough test of energies, one molecule's ligand exchanges in r²SCAN+rVV10 released this share of a whole cycle's measured heat, which includes the film's condensation: 72% for Al₂O₃. These checks, and any counts of repeated searches, are from calculations in our DFT code, another code. On our DFT code's structures for 81 cases, VASP's barriers and energies differed from that code's by a mean 0.016 eV in r²SCAN+rVV10 (1.4% of their mean size), by 0.009 eV or less in HSE06-D3(BJ) and RPBE (under 1%), and by 0.031 eV in rev-vdW-DF2 (3%). In the 38 quickest of 64 cases that were repeated whole, r²SCAN+rVV10's values differed by a median 0.013 eV (1%). But three of those searches ended with another path or site, and had values up to fourfold, or 1.5 eV, apart.", "In 97 random steps of this kind, searched with one potential, a second search with twice the tries found a path more than 0.1 eV lower, or one with no barrier, in 16, where barriers averaged 0.9 eV. Three slower ones hadn't ended, and neither search can find a mechanism that wasn't among its routes.", "In our DFT code, a finer k-mesh moved barriers and reaction energies by under 0.01 eV on average (under 1%), and by 0.17 eV at most.", "Energies are electronic ones, extrapolated to no smearing, with no zero-point, thermal or entropy terms and no spin–orbit coupling. They hold for this slab and coverage, and the slab's size wasn't varied for this case."], "doubts": ["Some of these results are doubtful; see the notes after them."], "reacting_bonds": {"site_and_mechanism": "at an OH bonded to one Si, with that group's own hydrogen", "bonds_to_form": ["H118–C120", "La119–O117"], "bonds_to_break": ["O117–H118"], "bonds_free_to_break_or_stay": ["La119–C120", "La119–C121", "La119–C122", "La119–C123", "La119–C124"]}, "outcome": "One saddle was found on the path. The path's largest rise is from the adsorbed complex to the products apart.", "values": [{"quantity": "barrier", "definition": "The energy of the saddle less that of the adsorbed complex. The path itself starts 0.05 eV above the latter, and no barrier between those two was calculated.", "eV": {"r²SCAN+rVV10": 0.65, "HSE06-D3(BJ)": 0.72, "rev-vdW-DF2": 0.55, "RPBE": 0.53, "ωB97M-V on a cluster": 0.87, "r²SCAN+rVV10 on a finer k-mesh": 0.65}, "agreement": "The slab's 3 methods with dispersion span 0.17 eV, or 26% of r²SCAN+rVV10's value.", "zero_point_term_to_add_eV": {"r²SCAN+rVV10": -0.14}}, {"quantity": "saddle's energy from the gas", "definition": "The energy of the saddle less that of the reactants apart. It's negative where the saddle lies below the gas's level.", "eV": {"r²SCAN+rVV10": -0.81, "HSE06-D3(BJ)": -0.76, "rev-vdW-DF2": -0.73, "RPBE": 0.69, "ωB97M-V on a cluster": -0.66, "r²SCAN+rVV10 on a finer k-mesh": -0.81}, "agreement": "The slab's 3 methods with dispersion agree on the sign, and span 0.08 eV, or 10% of r²SCAN+rVV10's value. RPBE, without dispersion, has the opposite sign to r²SCAN+rVV10."}, {"quantity": "reverse barrier", "definition": "The energy of the saddle less that of the path's end.", "eV": {"r²SCAN+rVV10": 0.36, "HSE06-D3(BJ)": 0.43, "rev-vdW-DF2": 0.36, "RPBE": 0.56, "ωB97M-V on a cluster": 0.57, "r²SCAN+rVV10 on a finer k-mesh": 0.36}, "agreement": "The slab's 3 methods with dispersion span 0.07 eV, or 19% of r²SCAN+rVV10's value.", "zero_point_term_to_add_eV": {"r²SCAN+rVV10": -0.12}}, {"quantity": "largest rise", "definition": "Each method's own largest rise from one state to a later one, between the reactants and the products, among the states that it calculated. In r²SCAN+rVV10 it's from the adsorbed complex to the products apart.", "eV": {"r²SCAN+rVV10": 1.09, "HSE06-D3(BJ)": 1.0, "rev-vdW-DF2": 0.91, "RPBE": 0.69, "ωB97M-V on a cluster": 1.08, "r²SCAN+rVV10 on a finer k-mesh": 1.09}, "agreement": "The slab's 3 methods with dispersion span 0.18 eV, or 17% of r²SCAN+rVV10's value.", "zero_point_term_to_add_eV": {"r²SCAN+rVV10": -0.05}}, {"quantity": "adsorption energy", "definition": "The energy of the adsorbed complex less that of the reactants apart. It's negative where the gas binds, before it reacts. Only places near the reacting sites were searched.", "eV": {"r²SCAN+rVV10": -1.46, "HSE06-D3(BJ)": -1.47, "rev-vdW-DF2": -1.29, "RPBE": 0.16, "ωB97M-V on a cluster": -1.52, "r²SCAN+rVV10 on a finer k-mesh": -1.46}, "agreement": "The slab's 3 methods with dispersion agree on the sign, and span 0.18 eV, or 12% of r²SCAN+rVV10's value. RPBE, without dispersion, has the opposite sign to r²SCAN+rVV10."}, {"quantity": "reaction energy", "definition": "The energy of the products apart less that of the reactants apart. It's negative where the step releases energy. The surface after was relaxed from this path's end, and may not be in its lowest form.", "eV": {"r²SCAN+rVV10": -0.37, "HSE06-D3(BJ)": -0.48, "rev-vdW-DF2": -0.37, "RPBE": 0.28, "ωB97M-V on a cluster": -0.44, "r²SCAN+rVV10 on a finer k-mesh": -0.37}, "agreement": "The slab's 3 methods with dispersion agree on the sign, and span 0.11 eV, or 30% of r²SCAN+rVV10's value. RPBE, without dispersion, has the opposite sign to r²SCAN+rVV10."}, {"quantity": "reaction energy to the lowest product found", "definition": "The same equation's energy, to the lowest product of a separate search over sites and conformers, which a learned potential proposed and DFT relaxed. No path to that product was calculated. This case's series take this value. Its route or site, before it relaxed: at an OH bonded to one Si, with that group's own hydrogen. In it O111 is bonded to Si110 and La119.", "eV": {"r²SCAN+rVV10": -0.89, "HSE06-D3(BJ)": -1.02, "rev-vdW-DF2": -0.86, "RPBE": -0.28, "r²SCAN+rVV10 on a finer k-mesh": -0.89}, "agreement": "The slab's 3 methods with dispersion agree on the sign, and span 0.16 eV, or 18% of r²SCAN+rVV10's value. RPBE, without dispersion, has the same sign as r²SCAN+rVV10."}, {"quantity": "reaction energy before anything leaves", "definition": "The energy of the path's end less that of the reactants apart.", "eV": {"r²SCAN+rVV10": -1.16, "HSE06-D3(BJ)": -1.19, "rev-vdW-DF2": -1.1, "RPBE": 0.13, "ωB97M-V on a cluster": -1.23, "r²SCAN+rVV10 on a finer k-mesh": -1.16}, "agreement": "The slab's 3 methods with dispersion agree on the sign, and span 0.09 eV, or 8% of r²SCAN+rVV10's value. RPBE, without dispersion, has the opposite sign to r²SCAN+rVV10."}, {"quantity": "desorption energy of what leaves", "definition": "The energy of the products apart less that of the path's end. It includes the surface's relaxation afterwards, and no barrier to it was searched for.", "eV": {"r²SCAN+rVV10": 0.79, "HSE06-D3(BJ)": 0.71, "rev-vdW-DF2": 0.72, "RPBE": 0.15, "ωB97M-V on a cluster": 0.79, "r²SCAN+rVV10 on a finer k-mesh": 0.79}, "agreement": "The slab's 3 methods with dispersion agree on the sign, and span 0.08 eV, or 10% of r²SCAN+rVV10's value. RPBE, without dispersion, has the same sign as r²SCAN+rVV10.", "zero_point_term_to_add_eV": {"r²SCAN+rVV10": -0.02}}], "rate_constants": {"about": "log₁₀ of rates in s⁻¹ over one saddle at one site, by harmonic transition-state theory. Each takes its method's energies, and r²SCAN+rVV10's quantum vibrations of the atoms that the zero-point terms cover, with those under 50 cm⁻¹ raised to that. The spread is that of the methods with dispersion. It isn't the whole error, since tunnelling, other paths, anharmonic motion and the other atoms' entropy are left out. None is given where a barrier is too low for the theory, or from a molecule that the method binds by under 3kT. They haven't been checked against measurements, and aren't rates of growth or etching.", "tables": [{"of": "From the adsorbed complex over the saddle. The molecule can desorb instead, so this doesn't rank gases by how readily they react. The products lie above this saddle, so the whole step can be far slower.", "rates": [{"celsius": 100, "log10_per_second": {"r²SCAN+rVV10": 6.1, "HSE06-D3(BJ)": 5.2, "rev-vdW-DF2": 7.4, "RPBE": null, "ωB97M-V on a cluster": 3.2}, "spread_in_decades": 4.2}, {"celsius": 200, "log10_per_second": {"r²SCAN+rVV10": 7.6, "HSE06-D3(BJ)": 6.9, "rev-vdW-DF2": 8.6, "RPBE": null, "ωB97M-V on a cluster": 5.3}, "spread_in_decades": 3.3}, {"celsius": 300, "log10_per_second": {"r²SCAN+rVV10": 8.5, "HSE06-D3(BJ)": 8.0, "rev-vdW-DF2": 9.4, "RPBE": null, "ωB97M-V on a cluster": 6.7}, "spread_in_decades": 2.7}, {"celsius": 400, "log10_per_second": {"r²SCAN+rVV10": 9.2, "HSE06-D3(BJ)": 8.8, "rev-vdW-DF2": 10.0, "RPBE": null, "ωB97M-V on a cluster": 7.7}, "spread_in_decades": 2.3}]}, {"of": "Backwards from the path's end over the saddle. The molecule can desorb instead, so this doesn't rank gases by how readily they react.", "rates": [{"celsius": 100, "log10_per_second": {"r²SCAN+rVV10": 8.8, "HSE06-D3(BJ)": 7.8, "rev-vdW-DF2": 8.8, "RPBE": 6.0, "ωB97M-V on a cluster": 5.9}, "spread_in_decades": 2.9}, {"celsius": 200, "log10_per_second": {"r²SCAN+rVV10": 9.5, "HSE06-D3(BJ)": 8.7, "rev-vdW-DF2": 9.5, "RPBE": 7.3, "ωB97M-V on a cluster": 7.2}, "spread_in_decades": 2.3}, {"celsius": 300, "log10_per_second": {"r²SCAN+rVV10": 9.9, "HSE06-D3(BJ)": 9.3, "rev-vdW-DF2": 9.9, "RPBE": null, "ωB97M-V on a cluster": 8.0}, "spread_in_decades": 1.9}, {"celsius": 400, "log10_per_second": {"r²SCAN+rVV10": 10.3, "HSE06-D3(BJ)": 9.7, "rev-vdW-DF2": 10.2, "RPBE": null, "ωB97M-V on a cluster": 8.7}, "spread_in_decades": 1.6}]}]}, "notes": ["HSE06-D3(BJ)'s exact exchange is on VASP's coarser grid (PRECFOCK = Fast). "], "states": {"about": "All of these are r²SCAN+rVV10's, unless a key names another method. An atom's number is its place in the cell, and a bonded neighbour is any atom within about 1.3 times the sum of the covalent radii, which at a saddle can be a mere contact. Energies count from the surface before the step, with any arriving gas far away. An imaginary wavenumber is from DFT's curvature along a direction that the optimiser's model gave, so its size is roughly a lower limit. Stiff vibrations are the harmonic ones above 1300 cm⁻¹, of the atoms around the reacting bonds alone. A slab's gap and edges are those of the whole thin slab at its k-points, surface states and underside included, so they aren't the material's own. Where a molecule has no bound empty level, its LUMO is a state of its box. The dipole is the whole cell's, and is positive where its positive end is on top. Bader's charges are from VASP's smooth valence density, in basins that critic2 found, and in tests lay up to 0.23 e from those of our DFT code (about 6% of Si's, and 10% of H's). Bader's charges are left out where their basins were doubtful, and on a slab with covalent bonds between like atoms, where their signs can mislead. Hirshfeld's are on another scale, and are usually several times smaller. ", "in_order": [{"state": "the surface before the step", "is": "a minimum", "lengths_Å": {"O117–H118": 0.96}, "stiff_vibrations_per_cm": [3867], "bonded_neighbours_Å": {"O117": "H118 0.96, Si110 1.62", "H118": "O117 0.96"}, "bader_charges_e": {"O117": -1.47, "H118": 0.67}, "hirshfeld_charges_e": {"O117": -0.3, "H118": 0.18}, "gap_eV": {"r²SCAN+rVV10": 6.56, "HSE06-D3(BJ)": 7.65}, "band_edges_from_the_vacuum_eV": {"r²SCAN+rVV10": {"highest_filled": -7.95, "lowest_empty": -1.39}, "HSE06-D3(BJ)": {"highest_filled": -8.9, "lowest_empty": -1.25}}, "dipole_e_Å": 0.06}, {"state": "the arriving gas", "is": "a molecule of LaC₁₅H₁₅", "lengths_Å": {"La119–C120": 2.85, "La119–C121": 2.83, "La119–C122": 2.82, "La119–C123": 2.82, "La119–C124": 2.83}, "bonded_neighbours_Å": {"La119": "15 C at 2.81 to 2.85", "C120": "H125 1.08, C121 1.41, C124 1.41, La119 2.85", "C121": "H126 1.08, C120 1.41, C122 1.42, La119 2.83", "C122": "H127 1.08, C123 1.41, C121 1.42, La119 2.82", "C123": "H128 1.08, C122 1.41, C124 1.42, La119 2.82", "C124": "H129 1.08, C120 1.41, C123 1.42, La119 2.83"}, "homo_lumo_gap_eV": {"r²SCAN+rVV10": 3.19, "HSE06-D3(BJ)": 3.77}}, {"state": "the adsorbed complex", "is": "a minimum off the path, the lowest that was found with the gas whole, which may lie at another site", "energy_eV": -1.46, "lengths_Å": {"La119–C120": 2.91, "La119–C121": 2.88, "La119–C122": 2.82, "La119–C123": 2.83, "La119–C124": 2.88, "La119–O117": 2.57, "La119–H118": 2.86}, "bonded_neighbours_Å": {"O117": "H118 0.97, Si110 1.65, La119 2.57", "H118": "O117 0.97", "La119": "O117 2.57, 15 C at 2.82 to 2.91", "C120": "H125 1.09, C121 1.41, C124 1.42, La119 2.91", "C121": "H126 1.08, C120 1.41, C122 1.41, La119 2.88", "C122": "H127 1.08, C121 1.41, C123 1.42, La119 2.82", "C123": "H128 1.08, C124 1.41, C122 1.42, La119 2.83", "C124": "H129 1.08, C123 1.41, C120 1.42, La119 2.88"}, "gap_eV": {"r²SCAN+rVV10": 3.73, "HSE06-D3(BJ)": 4.36}, "dipole_e_Å": 0.02}, {"state": "the path's start", "is": "a minimum", "energy_eV": -1.41, "lengths_Å": {"H118–C120": 2.34, "La119–O117": 2.58, "O117–H118": 0.97, "La119–C120": 2.91, "La119–C121": 2.88, "La119–C122": 2.81, "La119–C123": 2.82, "La119–C124": 2.88}}, {"state": "the saddle", "is": "a saddle", "energy_eV": -0.81, "lengths_Å": {"H118–C120": 1.32, "La119–O117": 2.36, "O117–H118": 1.33, "La119–C120": 3.05, "La119–C121": 3.04, "La119–C122": 2.97, "La119–C123": 2.99, "La119–C124": 3.06}, "angles_deg": {"O117–H118–C120": 169, "La119–C120–H118": 54, "H118–O117–La119": 80, "C120–La119–O117": 57, "C121–La119–O117": 75, "C122–La119–O117": 100, "C123–La119–O117": 99, "C124–La119–O117": 74}, "imaginary_wavenumber_per_cm": 965, "bonded_neighbours_Å": {"O117": "Si110 1.60, La119 2.36", "H118": "C120 1.32, La119 2.51", "La119": "O117 2.36, H118 2.51, 15 C at 2.78 to 3.06", "C120": "H125 1.09, H118 1.32, C124 1.45, C121 1.45, La119 3.05", "C121": "H126 1.08, C122 1.38, C120 1.45, La119 3.04", "C122": "H127 1.08, C121 1.38, C123 1.44, La119 2.97", "C123": "H128 1.08, C124 1.38, C122 1.44, La119 2.99", "C124": "H129 1.08, C123 1.38, C120 1.45, La119 3.06"}, "gap_eV": {"r²SCAN+rVV10": 3.21, "HSE06-D3(BJ)": 3.91}, "dipole_e_Å": 0.71}, {"state": "the path's end", "is": "a minimum", "energy_eV": -1.16, "lengths_Å": {"H118–C120": 1.1, "La119–O117": 2.2, "O117–H118": 2.36, "La119–C120": 3.43, "La119–C121": 3.29, "La119–C122": 3.13, "La119–C123": 3.14, "La119–C124": 3.3}, "bonded_neighbours_Å": {"O117": "Si110 1.59, La119 2.20", "H118": "C120 1.10", "La119": "O117 2.20, 12 C at 2.77 to 3.14", "C120": "H125 1.10, H118 1.10, C124 1.49, C121 1.49", "C121": "H126 1.08, C122 1.35, C120 1.49", "C122": "H127 1.08, C121 1.35, C123 1.46, La119 3.13", "C123": "H128 1.08, C124 1.35, C122 1.46, La119 3.14", "C124": "H129 1.08, C123 1.35, C120 1.49"}, "gap_eV": {"r²SCAN+rVV10": 2.5, "HSE06-D3(BJ)": 3.28}, "dipole_e_Å": 1.22}, {"state": "the surface after the step", "is": "a minimum", "lengths_Å": {"La119–O117": 2.18}, "bonded_neighbours_Å": {"O117": "Si110 1.59, La119 2.18", "La119": "O117 2.18, 10 C at 2.75 to 2.86"}, "gap_eV": {"r²SCAN+rVV10": 3.91, "HSE06-D3(BJ)": 4.38}, "band_edges_from_the_vacuum_eV": {"r²SCAN+rVV10": {"highest_filled": -5.44, "lowest_empty": -1.54}, "HSE06-D3(BJ)": {"highest_filled": -5.89, "lowest_empty": -1.51}}, "dipole_e_Å": 0.86}, {"state": "the leaving gas", "is": "a molecule of C₅H₆", "lengths_Å": {"H118–C120": 1.1}, "bonded_neighbours_Å": {"H118": "C120 1.10", "C120": "H125 1.10, H118 1.10, C121 1.49, C124 1.50", "C121": "H126 1.08, C122 1.35, C120 1.49", "C122": "H127 1.08, C121 1.35, C123 1.46", "C123": "H128 1.08, C124 1.35, C122 1.46", "C124": "H129 1.08, C123 1.35, C120 1.50"}, "hirshfeld_charges_e": {"H118": 0.06, "C120": -0.07, "C121": -0.05, "C122": -0.06, "C123": -0.06, "C124": -0.05}, "homo_lumo_gap_eV": {"r²SCAN+rVV10": 4.14, "HSE06-D3(BJ)": 4.99}}]}, "structures": {"about": "Positions in Å of the reacting groups and the atoms that hold them, with the vacuum along +z. The slab is periodic in its plane, so two bonded atoms may be printed a cell apart. The minima and saddles are r²SCAN+rVV10's.", "the path's start": "Si110 1.16 11.90 15.22; O117 1.07 10.95 16.57; H118 1.15 11.43 17.41; La119 0.66 8.63 17.60; C120 1.22 10.66 19.61; C121 2.05 9.57 19.94; C122 1.22 8.50 20.36; C123 -0.12 8.95 20.30; C124 -0.12 10.28 19.83; H125 1.57 11.66 19.35; H126 3.13 9.55 19.89; H127 1.56 7.53 20.69; H128 -0.99 8.37 20.57; H129 -0.99 10.90 19.69; C130 1.98 6.73 15.95; C131 2.50 7.99 15.57; C132 3.32 8.45 16.64; C133 3.30 7.48 17.66; C134 2.46 6.43 17.24; H135 1.32 6.12 15.35; H136 2.28 8.53 14.66; H137 3.86 9.39 16.67; H138 3.84 7.53 18.60; H139 2.26 5.52 17.79; C140 -2.00 7.62 17.60; C141 -2.19 9.00 17.42; C142 -1.70 9.34 16.14; C143 -1.20 8.16 15.53; C144 -1.40 7.09 16.44; H145 -2.30 7.05 18.47; H146 -2.65 9.68 18.12; H147 -1.71 10.33 15.69; H148 -0.75 8.10 14.55; H149 -1.13 6.06 16.26", "the saddle": "Si110 1.13 11.87 15.29; O117 1.05 10.90 16.56; H118 1.07 11.22 17.86; La119 0.56 8.79 17.50; C120 1.03 11.29 19.18; C121 1.96 10.32 19.73; C122 1.23 9.32 20.35; C123 -0.17 9.66 20.26; C124 -0.29 10.86 19.60; H125 1.29 12.35 19.15; H126 3.04 10.35 19.63; H127 1.64 8.43 20.82; H128 -0.98 9.06 20.65; H129 -1.21 11.38 19.37; C130 1.90 6.78 16.06; C131 2.52 7.99 15.69; C132 3.27 8.46 16.80; C133 3.10 7.54 17.86; C134 2.25 6.51 17.40; H135 1.27 6.17 15.42; H136 2.41 8.51 14.74; H137 3.84 9.38 16.84; H138 3.55 7.61 18.84; H139 1.95 5.63 17.97; C140 -2.07 7.71 17.51; C141 -2.28 9.10 17.35; C142 -1.79 9.47 16.08; C143 -1.27 8.31 15.46; C144 -1.45 7.22 16.34; H145 -2.37 7.11 18.37; H146 -2.77 9.75 18.06; H147 -1.81 10.47 15.66; H148 -0.81 8.28 14.48; H149 -1.17 6.20 16.14", "the path's end": "Si110 1.10 11.85 15.30; O117 0.99 10.87 16.55; H118 1.88 11.59 18.61; La119 0.66 8.89 17.43; C120 1.61 11.33 19.65; C121 2.20 10.03 20.10; C122 1.20 9.21 20.50; C123 -0.08 9.88 20.31; C124 0.14 11.12 19.80; H125 1.97 12.17 20.26; H126 3.26 9.82 20.12; H127 1.32 8.20 20.90; H128 -1.05 9.45 20.54; H129 -0.60 11.85 19.53; C130 1.98 6.85 16.00; C131 2.60 8.07 15.61; C132 3.38 8.54 16.70; C133 3.23 7.62 17.76; C134 2.36 6.58 17.33; H135 1.33 6.25 15.39; H136 2.46 8.58 14.67; H137 3.96 9.45 16.72; H138 3.72 7.67 18.73; H139 2.08 5.71 17.91; C140 -1.92 7.72 17.78; C141 -2.19 9.09 17.57; C142 -1.85 9.41 16.24; C143 -1.35 8.23 15.62; C144 -1.41 7.18 16.58; H145 -2.11 7.16 18.69; H146 -2.62 9.78 18.29; H147 -1.93 10.38 15.77; H148 -0.99 8.16 14.60; H149 -1.11 6.16 16.40"}, "notes_on_the_results": {"doubts": ["This path's product lies 0.5 eV above the lowest that was found in r²SCAN+rVV10, so the rise to it is this path's alone, and the step's may be far lower."]}, "run_times": ["search for the lowest product with the learned potential PET-MAD and D3(BJ), 5 runs (117 to 149 atoms): 488 to 926 s each on 16 vCPUs (AMD EPYC, Intel Xeon).", "first guesses at the step's saddles with the learned potential PET-MAD and D3(BJ), 5 runs (117 to 149 atoms): 446 to 621 s each on 16 vCPUs (AMD EPYC, Intel Xeon).", "relaxations with a learned potential, and not DFT, 6 runs (115 to 149 atoms): 31 to 76 s each on one shared H100.", "checks of the proposed structures with the learned potential PET-MAD and D3(BJ), 6 runs (117 to 149 atoms): 29 to 472 s each on 8 vCPUs (AMD EPYC, Intel Xeon).", "search for the step's paths with the learned potential PET-MAD and D3(BJ) (149 atoms): 5,277 s on 16 vCPUs (Intel Xeon).", "searches for saddles and their ends with a learned potential, and not DFT, 3 runs (149 atoms): 46 to 165 s each on one shared H100.", "single points of a molecule or a capped cluster in HSE06-D3(BJ), ωB97M-V, r²SCAN+rVV10, in a triple-zeta basis, in PySCF, 2 runs (6 to 11 atoms): 27 to 53 s each on 8 vCPUs (AMD EPYC).", "single points of a molecule or a capped cluster in HSE06-D3(BJ), ωB97M-V, r²SCAN+rVV10, in a triple-zeta basis, in PySCF, 2 runs (26 to 31 atoms): 266 to 423 s each on 16 vCPUs (AMD EPYC).", "single points of a molecule or a capped cluster in HSE06-D3(BJ), ωB97M-V, r²SCAN+rVV10, in a triple-zeta basis, in PySCF, 3 runs (37 atoms): 380 to 1,199 s each on 32 vCPUs (AMD EPYC)."]}